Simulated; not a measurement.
{"formula": "C8H8Br2O6", "space_group": "P2_1/c", "property": "orbital make-up of the electronic states", "method": {"name": "r²SCAN+rVV10, with Löwdin's projections of the states", "program": "our DFT code", "known_error": "In our tests on 61 crystals, our DFT code and VASP agreed within 0.05 eV on a centre and 1 point on a share nine times in ten, but another choice of orbitals often changes a share by 10 to 60% of itself, and typically moves a centre by 0.1 eV, or by 0.3 for an early metal's d and 0.7 for a metal's p."}, "notes": ["Our DFT code projects the states on free atoms' orbitals, made orthogonal by Löwdin's method, and our own script averages over energy, so counts and shares are approximate.", "A shell's centre is the mean energy of the middle 80% of its filled states, over all its element's atoms, and its marks are the means around their 10% and 90% points. Its count includes its share of the bonds, so a formally empty shell has one too.", "What a shell has below the lowest energy that is counted, as in the 2s bands of N, O and F, is left out, so its count can be short.", "Energies are from the valence-band top, and states are counted down to −12 eV. A shell may have gaps between its marks, so its centre is a mean and needn't be a level. Weight in a distant band can pull a mark far out, and the centre too.", "The shares of the highest filled and the lowest empty state are means over any states that are degenerate with them. Those within 0.3 eV can differ, since a flatter band nearby can outweigh that state.", "The rest of the states lies in shells that aren't named, such as most elements' outer s, or in no orbital, as between the atoms.", "These states are calculated without spin–orbit coupling, which would split Br 4p.", "The remaining notes are on the crystal's structure and ground state.", "In a crystal of molecules, the gap in r²SCAN+rVV10 was typically 35 to 45% narrower than by G₀W₀ in our tests."], "caution": "The crystal's structure or ground state is in some doubt; see the notes after the results.", "structure": {"cell": {"a": 10.416, "b": 7.284, "c": 6.878, "beta": 94.88}, "sites": [["C", "4e", 0.0409, 0.1762, 0.4658], ["C", "4e", 0.0858, 0.6457, 0.9966], ["C", "4e", 0.129, 0.0321, 0.462], ["C", "4e", 0.2643, 0.0767, 0.4257], ["H", "4e", 0.0736, 0.1857, 0.9407], ["H", "4e", 0.3726, 0.2406, 0.2967], ["H", "4e", 0.4313, 0.6773, 0.1791], ["H", "4e", 0.4581, 0.664, 0.8309], ["O", "4e", 0.2769, 0.2282, 0.3267], ["O", "4e", 0.3561, 0.5198, 0.9847], ["O", "4e", 0.4964, 0.7698, 0.7722], ["Br", "4e", 0.1916, 0.6431, 0.4874]], "relaxed_in": "r²SCAN+rVV10", "starting_structure": "a measured one from the Crystallography Open Database"}, "values": {"filled_shells": {"C 2p": {"electrons_per_atom": 2.4, "centre_eV": -4.94, "lower_mark_eV": -8.9, "upper_mark_eV": -1.0}, "H 1s": {"electrons_per_atom": 0.4, "centre_eV": -6.8, "lower_mark_eV": -9.8, "upper_mark_eV": -3.7}, "O 2p": {"electrons_per_atom": 4.7, "centre_eV": -3.92, "lower_mark_eV": -8.0, "upper_mark_eV": -1.2}, "Br 4p": {"electrons_per_atom": 5.0, "centre_eV": -2.07, "lower_mark_eV": -5.3, "upper_mark_eV": -0.4}}, "shares_within_0.3_eV_of_the_valence_band_top_percent": {"Br 4p": 50, "C 2p": 45, "O 2p": 4, "the rest": 1}, "shares_within_0.3_eV_of_the_conduction_band_bottom_percent": {"C 2p": 73, "O 2p": 20, "Br 4p": 2, "H 1s": 1, "the rest": 4}, "shares_of_the_highest_filled_state_percent": {"C 2p": 49, "Br 4p": 48, "O 2p": 2, "the rest": 1}, "shares_of_the_lowest_empty_state_percent": {"C 2p": 74, "O 2p": 20, "Br 4p": 1, "H 1s": 1, "the rest": 4}}, "ground_state": {"method": "r²SCAN+rVV10", "program": "our DFT code", "energy_above_hull_meV_per_atom": 161, "magnetic_order": "none"}, "notes_on_the_results": {"notes": ["The remaining notes are on the crystal's structure and ground state.", "The crystal's relaxation moved far from the starting structure.", "Its volume ends 7% smaller than in the measured structure from which it began. The calculation leaves out thermal and zero-point expansion."]}, "run_times": {"this_property": ["Our DFT code, r²SCAN+rVV10 single point with density of states (48 atoms, 48 k-points, 384-point k-mesh for the density of states): 66 s on 16 vCPUs (AMD EPYC)."]}}